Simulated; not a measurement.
{"formula": "C4H4BaO6", "space_group": "P2_12_12_1", "property": "relaxed structure and formation energy", "method": {"name": "r²SCAN+rVV10", "program": "dft", "known_error": "On molecular and organic crystals with hydrogen in our tests, none with a Hubbard U, it put 14 formation energies 0.1 eV per atom below their measured enthalpies, and made volumes 5% too small, on average. Its competing phases and elements may have used any of our builds. Put on one zero, their energies agreed within 0.13 meV per atom in nine of ten, but about one magnetic run in fifty ended in another state."}, "notes": ["The hull is built from a list of measured and predicted phases of these elements, in the same method. Most of those were relaxed by a learned potential and then loosely by DFT, which in a few left the potential's cell as it was.", "The formation energy leaves out zero-point energy, which matters with so much hydrogen.", "An organic compound can lie far above the hull and still keep, since its bonds change only over high barriers.", "The groups are judged by their atoms' distances, and leave out bonds to metals.", "A label such as H1 counts that element's sites, in the structure's order.", "The formation energy is relative to bcc Ba, H₂ molecules, graphite and O₂ molecules.", "Another structure of this formula may hold other molecules, as an isomer does, and then isn't a form of the same compound.", "The gap in r²SCAN+rVV10 is typically 20 to 30% too narrow, by our tests."], "values": {"formation_energy_eV_per_atom": -1.27, "energy_above_hull_meV_per_atom": 127, "cohesive_energy_eV_per_atom": 5.24, "band_gap_eV": 5.12, "gap_is_direct": true, "least_direct_gap_eV": 5.12, "density_g_per_cm3": 3.12, "volume_Å3_per_atom": 10.12, "magnetic_order": "none", "covalent_groups_of_non_metals_per_formula_unit": {"C4H4O6": 1}, "dimensions_of_bonding": 3, "is_polar": false, "nearest_neighbours_Å": {"H–O": 1.0, "H–C": 1.1, "C–O": 1.25, "Ba–O": 2.75}, "neighbours": {"Ba": "9 O at 2.75 to 2.84 Å", "H1 and H3": "1 O at 1.00 Å, facing 1 O at 1.65 to 1.66 Å (O–H···O 166 to 170°)", "H2 and H4": "1 C at 1.10 Å", "C1 and C2": "1 H at 1.10 Å, 1 O at 1.41 to 1.42 Å and 2 C at 1.53 to 1.54 Å", "C3 and C4": "2 O at 1.25 to 1.27 Å (125 to 126° apart) and 1 C at 1.53 to 1.54 Å", "O1": "1 H at 1.00 Å, 1 C at 1.42 Å and 2 Ba at 2.80 and 2.83 Å", "O2": "1 H at 1.00 Å, 1 C at 1.41 Å and 1 Ba at 2.75 Å", "O3 and O6": "1 C at 1.26 to 1.27 Å and 1 Ba at 2.78 to 2.80 Å", "O4 and O5": "1 C at 1.25 to 1.26 Å and 2 Ba at 2.76 to 2.84 Å"}, "lowest_mixture_of_other_formulas": [{"formula": "H2O", "space_group": "R-3", "share_of_atoms": 0.4, "formation_energy_eV_per_atom": -1.067, "structure_is_from": "the Materials Project"}, {"formula": "BaCO3", "space_group": "Pnma", "share_of_atoms": 0.333, "formation_energy_eV_per_atom": -2.494, "structure_is_from": "the Materials Project"}, {"formula": "C", "share_of_atoms": 0.167}, {"formula": "CO2", "space_group": "Pa-3", "share_of_atoms": 0.1, "formation_energy_eV_per_atom": -1.384, "structure_is_from": "the Materials Project"}], "energy_above_that_mixture_meV_per_atom": 127}, "measured": ["Measured at an unlisted temperature: a = 8.181 Å, b = 8.392 Å and c = 9.036 Å (Acta Crystallographica C, 1999; COD 2008472). The relaxed volume is 2.1% smaller. In the measured cell, the relaxed fractional coordinates put every atom but H within 0.07 Å of its measured place, and every H within 0.74 Å. A measured place of H is often rough, above all where it was found with X-rays, which hardly see H and put it too near the atom that it is bonded to.", "Measured: volume 10.34 Å³/atom (293 K, diffraction)."], "structure": {"cell": {"a": 8.219, "b": 8.281, "c": 8.922}, "sites": [["Ba", "4a", 0.091, 0.2205, 0.2663], ["H", "4a", 0.008, 0.853, 0.8381], ["H", "4a", 0.0314, 0.6092, 0.7207], ["H", "4a", 0.1162, 0.8634, 0.4757], ["H", "4a", 0.1171, 0.6167, 0.977], ["C", "4a", 0.038, 0.0355, 0.6998], ["C", "4a", 0.0666, 0.5009, 0.9391], ["C", "4a", 0.1822, 0.1357, 0.6409], ["C", "4a", 0.2175, 0.3974, 0.9117], ["O", "4a", 0.0315, 0.9421, 0.4423], ["O", "4a", 0.0948, 0.8939, 0.7701], ["O", "4a", 0.1443, 0.2652, 0.5732], ["O", "4a", 0.1766, 0.9167, 0.1561], ["O", "4a", 0.1804, 0.5468, 0.3206], ["O", "4a", 0.2317, 0.2687, 0.9862]], "relaxed_in": "r²SCAN+rVV10", "before_relaxation": {"source": "a measured one from the Crystallography Open Database", "space_group": "P2_12_12_1", "cell": {"a": 8.181, "b": 8.392, "c": 9.036}, "sites": [["Ba", "4a", 0.0906, 0.2202, 0.2655], ["H", "4a", 0.0186, 0.8257, 0.7619], ["H", "4a", 0.0262, 0.5983, 0.7343], ["H", "4a", 0.0994, 0.8797, 0.4745], ["H", "4a", 0.1082, 0.6049, 0.976], ["C", "4a", 0.0368, 0.0345, 0.695], ["C", "4a", 0.068, 0.501, 0.9424], ["C", "4a", 0.1831, 0.1328, 0.6382], ["C", "4a", 0.22, 0.3991, 0.9148], ["O", "4a", 0.0309, 0.9409, 0.4406], ["O", "4a", 0.0914, 0.8928, 0.7648], ["O", "4a", 0.1462, 0.259, 0.5697], ["O", "4a", 0.1763, 0.9194, 0.157], ["O", "4a", 0.1803, 0.5458, 0.3225], ["O", "4a", 0.2364, 0.273, 0.9889]]}}, "notes_on_the_results": {"notes": ["DFT reaches this structure both by itself and after a learned potential has taken the relaxation's first steps. No distortion of lower symmetry was looked for, except any that an order of spins or orbitals brings, so the crystal may be unstable against one.", "Through its 9 O, Ba shares faces with 2 Ba. That count leaves out C.", "Another structure of this formula, a measured one (COD 4105174) in space group P2_1/c, lies 1 meV per atom above the crystal, which counts as a tie, and its volume is about 2% smaller.", "The relaxed crystal is itself among the listed phases, and the Materials Project or the COD lists a sample in its space group.", "No moments survive from a start with parallel spins.", "The band gap is direct, at a point near k = (0, 0.17, 0). The conduction bands are as low at Γ, to within 0.01 eV. Here k is in the reciprocal axes of the conventional cell."]}, "run_times": {"relaxation_and_ground_state": ["The learned potential PET-MAD, first guess at the structure, which DFT may not use (60 atoms): 1.7 min on 4 vCPUs (AMD EPYC).", "r²SCAN+rVV10 single point, 3 runs (60 atoms): from 29 s to 30 s (both of those: 3×3×3 k-mesh, spin-polarised) on 16 vCPUs (AMD EPYC), summing to 88 s.", "r²SCAN+rVV10 relaxation, 2 runs (60 atoms, 3×3×3 k-mesh): 33 s (9 steps) and 38 s (10 steps) on 16 vCPUs (AMD EPYC).", "r²SCAN+rVV10 single point with band energies, 2 runs (60 atoms, 3×3×3 k-mesh): 27 s (bands at 23 k-points) and 35 s (bands at 42 k-points) on 16 vCPUs (AMD EPYC).", "Together these used 66 vCPU-minutes."]}}